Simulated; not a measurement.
{"material": "PtAl₂ on O-terminated diamond(110)", "family": "contacts to diamond", "design": {"semiconductor": "diamond", "face": "(110)", "contact": "PtAl2", "termination": "O"}, "name": "PtAl₂ on O-terminated diamond(110)", "semiconductor": "diamond", "semiconductor_face": "(110)", "contact": "PtAl2", "contact_structure": "relaxed from COD 9009032", "contact_space_group": "Fm-3m", "spin": "none, so any magnetic order is left out", "terminating_element": "O", "segregated_element": null, "method": "Periodic cells of alternating semiconductor and contact, each with two interfaces and its own orientation of the contact, which takes the strain. The learned potential PET-MAD chose each cell's endings and arrangement. Our DFT code then relaxed all but the semiconductor's middle in r²SCAN (PAW, 480 eV). A barrier joins r²SCAN's Fermi level to the bulk's HSE06 band edges through the electrostatic potential in that middle, with spin–orbit coupling in the valence edge. It and the interface energy are means of the cell's two interfaces. The interface energy is against the bulk semiconductor and the strained contact, whose strain energy is the learned potential's, at the chemical potentials given, which are in the middle of any range that is left free, and against the pure element for any added atoms. That with no reservoir has each cell at the potentials that favour it least, of those that the two crystals allow. A relaxation has settled once its forces are under 0.12 eV/Å and the next step promises under 0.03 eV, or once they are under 0.35 eV/Å and two steps have gained under 0.03 eV.", "check_against_measurements": {"summary": "This method failed its comparison with measurements on such contacts. Against published hole barriers of 38 contacts on bare or terminated diamond, it was 0.62 eV off (root mean square), and 0.31 eV too high on average. The difference between two contacts or terminations was 0.66 eV off, which ties with the 0.67 eV of predicting none. Compounds and interface energies are unchecked. That comparison came before terminated faces were made to keep their order, and a rerun of most of those cases was no better. The calculated gap is 5.30 eV, against a measured 5.47 (as quoted by Baumann and Nemanich, Journal of Applied Physics 83, 2072, 1998). So these values are this method's, and aren't known to be a real contact's.", "properties": {}}, "notes": ["with one cell, the barrier is that of the arrangement found, and another search could give a different one", "the interface energy includes the added atoms' binding, against their own gas or crystal, so it can be negative", "every interface is clean and at 0 K; the search lets the outer 3 to 4 Å of each crystal mix, which for a reactive metal can take up most or all of the contact, as that may be only 11 Å thick", "the search is short and can miss the lowest arrangement, and the barriers have no image lowering or band bending", "the k-mesh is shifted to leave out the zone's centre, so states at a band's very edge aren't sampled; a negative barrier means that the Fermi level lies in the band, and its size is rough", "VASP supplied the band edges' small steps from the k-mesh to the true extrema, and the spin–orbit shift", "each face has one terminating atom for each of its outer atoms, and the search favoured arrangements that keep that layer on it under the contact"], "electron_barrier_eV": 3.72, "hole_barrier_eV": 1.58, "hse06_band_gap_eV": 5.3, "interface_energy_J_per_m2": -3.13, "interface_energy_with_no_reservoir_J_per_m2": -2.48, "values_are": "means over the cells", "cells_without_a_result": 0, "barrier_standard_error_eV": 0.52, "barrier_standard_error_is": "from the 0.52 eV by which such a contact's cells usually scatter", "chemical_potentials_against_the_elements_eV": {"C": 0.0, "Pt": -1.45, "Al": -0.73}, "cells": [{"contact_face": "(100)", "contact_strains_percent": [4.5, -1.5], "area_angstrom2": 53.8, "formula": "C180Al30O24Pt12", "electron_barrier_eV": 3.72, "hole_barrier_eV": 1.58, "interface_energy_J_per_m2": -3.13, "rough_electron_barriers_at_the_semiconductors_upper_and_lower_faces_from_the_field_in_its_middle_eV": [3.26, 4.17], "k_mesh": [6, 2, 1], "largest_force_eV_per_angstrom": 0.255, "relaxation_settled": true, "thickest_mixed_layer_angstrom": 0.0, "contact_atoms": 42, "contact_atoms_over_3.6_angstrom_from_the_semiconductors": 30, "structure_from_the_learned_potential": {"lattice_angstrom": [[2.518, 3.561, 0.0], [-10.071, 7.121, 0.0], [4.642, -0.749, 34.35]], "species": ["Al", "Al", "Al", "Al", "Al", "Al", "Pt", "Pt", "Pt", "Al", "Al", "Al", "Al", "Al", "Al", "O", "O", "O", "O", "O", "O", "O", "O", "O", "O", "O", "O", "C", "C", "C", "C", "C", "C", "C", "C", "C", "C", "C", "C", "C", "C", "C", "C", "C", "C", "C", "C", "C", "C", "C", "C", "C", "C", "C", "C", "C", "C", "C", "C", "C", "C", "C", "C", "C", "C", "C", "C", "C", "C", "C", "C", "C", "C", "C", "C", "C", "C", "C", "C", "C", "C", "C", "C", "C", "C", "C", "C", "C", "C", "C", "C", "C", "C", "C", "C", "C", "C", "C", "C", "C", "C", "C", "C", "C", "C", "C", "C", "C", "C", "C", "C", "C", "C", "C", "C", "C", "C", "C", "C", "C", "C", "C", "C", "C", "C", "C", "C", "C", "C", "C", "C", "C", "C", "C", "C", "C", "C", "C", "C", "C", "C", "C", "C", "C", "C", "C", "C", "C", "C", "C", "C", "C", "C", "C", "C", "C", "C", "C", "C", "C", "C", "C", "C", "C", "C", "C", "C", "C", "C", "C", "C", "C", "C", "C", "C", "C", "C", "C", "C", "C", "C", "C", "C", "C", "C", "C", "C", "C", "C", "C", "C", "C", "C", "C", "C", "C", "C", "C", "C", "C", "C", "C", "C", "C", "C", "C", "C", "O", "O", "O", "O", "O", "O", "O", "O", "O", "O", "O", "O", "Al", "Al", "Al", "Al", "Al", "Al", "Pt", "Pt", "Pt", "Al", "Al", "Al", "Al", "Al", "Al", "Pt", "Pt", "Pt", "Al", "Al", "Al", "Al", "Al", "Al", "Pt", "Pt", "Pt"], "cartesian_positions_angstrom": [[-2.934, 4.012, -13.664], [-6.26, 6.443, -13.663], [0.564, 1.631, -13.581], [-0.12, 4.41, -13.555], [-3.254, 7.087, -13.526], [-6.647, 9.375, -13.459], [-1.388, 2.537, -12.337], [-4.498, 5.383, -12.316], [-7.873, 7.552, -12.17], [-2.795, 3.942, -10.76], [-6.456, 9.497, -10.551], [0.16, 4.94, -10.388], [0.368, 1.6, -10.352], [-6.375, 6.372, -10.303], [-3.706, 6.504, -10.266], [-1.468, 4.62, -9.811], [0.286, 3.302, -9.758], [-6.366, 4.642, -9.73], [-3.891, 4.732, -9.67], [-7.439, 10.516, -9.628], [-6.346, 8.103, -9.593], [-2.801, 2.817, -9.355], [-1.019, 1.671, -9.202], [-7.705, 6.343, -9.133], [-5.078, 6.357, -9.102], [-2.498, 6.35, -9.092], [-8.544, 8.712, -9.084], [-1.31, 4.343, -8.365], [0.064, 3.596, -8.325], [-3.793, 4.446, -8.214], [-2.572, 3.509, -8.21], [-3.798, 7.997, -8.182], [-10.031, 7.16, -8.183], [-6.32, 7.933, -8.153], [-1.204, 0.895, -8.118], [-5.047, 3.603, -8.078], [-5.049, 7.154, -8.045], [-8.763, 7.988, -8.017], [-7.576, 7.077, -8.015], [-1.269, 5.341, -7.01], [0.016, 2.67, -6.973], [-2.525, 2.651, -6.956], [-3.769, 5.378, -6.954], [-7.547, 9.769, -6.945], [-6.306, 8.903, -6.929], [-6.295, 5.369, -6.926], [-1.243, 1.786, -6.914], [-2.514, 6.246, -6.882], [-5.034, 6.243, -6.859], [1.26, 1.786, -6.86], [-7.557, 6.203, -6.84], [-1.265, 4.442, -5.724], [0.006, 3.58, -5.704], [-2.525, 3.552, -5.691], [-3.773, 4.452, -5.682], [-10.056, 7.124, -5.674], [1.276, 4.458, -5.669], [-3.767, 8.003, -5.664], [-6.297, 8.002, -5.653], [-2.507, 7.114, -5.644], [-5.031, 7.117, -5.63], [-8.808, 8.023, -5.622], [-7.553, 7.112, -5.619], [-1.255, 5.337, -4.428], [-2.516, 2.665, -4.421], [-0.001, 2.674, -4.42], [-1.255, 1.778, -4.412], [-3.77, 5.342, -4.41], [-7.555, 9.793, -4.41], [-6.299, 8.906, -4.404], [-6.29, 5.339, -4.405], [-2.51, 6.229, -4.399], [-5.032, 6.228, -4.392], [1.256, 1.785, -4.39], [-7.55, 6.226, -4.386], [-7.553, 7.121, -3.147], [-6.294, 8.011, -3.147], [-2.518, 7.121, -3.147], [-3.777, 4.451, -3.147], [-5.036, 7.121, -3.147], [-3.777, 8.011, -3.147], [-2.518, 3.561, -3.147], [-1.259, 4.451, -3.147], [-7.553, 10.682, -3.147], [-8.812, 8.011, -3.147], [0.0, 3.561, -3.147], [-1.259, 0.89, -3.147], [-6.294, 8.902, -1.888], [-7.553, 6.231, -1.888], [-3.777, 5.341, -1.888], [-2.518, 6.231, -1.888], [-6.294, 5.341, -1.888], [-5.036, 6.231, -1.888], [-1.259, 5.341, -1.888], [-2.518, 2.67, -1.888], [-8.812, 8.902, -1.888], [-7.553, 9.792, -1.888], [-1.259, 1.78, -1.888], [0.0, 2.67, -1.888], [-7.553, 7.121, -0.629], [-6.294, 8.011, -0.629], [-2.518, 7.121, -0.629], [-3.777, 4.451, -0.629], [-5.036, 7.121, -0.629], [-3.777, 8.011, -0.629], [-2.518, 3.561, -0.629], [-1.259, 4.451, -0.629], [-7.553, 10.682, -0.629], [-8.812, 8.011, -0.629], [0.0, 3.561, -0.629], [1.259, 4.451, -0.629], [-6.294, 8.902, 0.629], [-7.553, 6.231, 0.629], [-3.777, 5.341, 0.629], [-2.518, 6.231, 0.629], [-6.294, 5.341, 0.629], [-5.036, 6.231, 0.629], [-1.259, 5.341, 0.629], [-2.518, 2.67, 0.629], [-8.812, 8.902, 0.629], [-7.553, 9.792, 0.629], [-1.259, 1.78, 0.629], [0.0, 2.67, 0.629], [-7.553, 7.121, 1.888], [-6.294, 8.011, 1.888], [-2.518, 7.121, 1.888], [-3.777, 4.451, 1.888], [-5.036, 7.121, 1.888], [-3.777, 8.011, 1.888], [-2.518, 3.561, 1.888], [-1.259, 4.451, 1.888], [-7.553, 10.682, 1.888], [-8.812, 8.011, 1.888], [0.0, 3.561, 1.888], [1.259, 4.451, 1.888], [-6.294, 8.902, 3.147], [-7.553, 6.231, 3.147], [-3.777, 5.341, 3.147], [-2.518, 6.231, 3.147], [-6.294, 5.341, 3.147], [-5.036, 6.231, 3.147], [-1.259, 5.341, 3.147], [-2.518, 2.67, 3.147], [-8.812, 8.902, 3.147], [-7.553, 9.792, 3.147], [-1.259, 1.78, 3.147], [0.0, 2.67, 3.147], [-1.255, 4.46, 4.397], [0.005, 3.566, 4.398], [-5.038, 7.126, 4.396], [-3.778, 8.015, 4.406], [2.514, 3.559, 4.4], [-8.817, 8.01, 4.412], [-7.561, 7.121, 4.405], [-6.301, 8.007, 4.414], [-2.512, 3.573, 4.402], [1.262, 4.456, 4.412], [-3.771, 4.462, 4.414], [-5.031, 3.577, 4.406], [-1.246, 5.362, 5.644], [0.001, 2.68, 5.656], [-6.298, 5.34, 5.657], [-5.037, 6.239, 5.65], [-7.565, 9.79, 5.653], [-7.573, 6.215, 5.661], [-3.763, 5.362, 5.67], [-8.821, 8.898, 5.67], [-6.316, 8.888, 5.678], [-2.506, 2.694, 5.665], [-2.504, 6.253, 5.663], [-1.256, 1.795, 5.675], [-1.241, 4.483, 6.878], [0.003, 3.56, 6.906], [-3.777, 7.998, 6.897], [2.508, 3.536, 6.909], [-5.045, 7.121, 6.91], [-3.748, 4.487, 6.925], [-7.587, 7.069, 6.933], [-2.491, 3.592, 6.934], [-8.826, 7.984, 6.93], [1.256, 4.443, 6.929], [-5.009, 3.594, 6.943], [-6.332, 7.965, 6.943], [-1.221, 5.391, 8.105], [-6.294, 5.314, 8.107], [-5.04, 6.237, 8.123], [-7.581, 9.756, 8.136], [-0.004, 2.655, 8.153], [-3.728, 5.409, 8.182], [-7.611, 6.142, 8.203], [1.236, 1.768, 8.204], [-2.484, 2.704, 8.214], [-1.26, 1.803, 8.222], [-2.462, 6.279, 8.227], [-6.353, 8.828, 8.23], [-1.178, 4.506, 9.28], [-0.013, 3.58, 9.32], [2.474, 3.536, 9.331], [-3.634, 4.55, 9.425], [-7.724, 7.001, 9.441], [-5.962, 4.66, 9.424], [1.242, 4.395, 9.455], [-5.383, 6.875, 9.446], [-8.896, 7.937, 9.456], [-2.42, 3.694, 9.456], [-4.842, 3.712, 9.534], [-6.508, 7.826, 9.543], [-4.422, 7.564, 10.136], [-5.682, 5.755, 10.23], [-0.98, 5.308, 10.321], [-7.548, 9.835, 10.358], [-0.152, 2.922, 10.486], [-3.576, 5.353, 10.546], [-7.812, 6.253, 10.598], [-8.953, 8.252, 10.872], [-2.378, 3.481, 10.89], [-1.31, 1.058, 10.927], [-6.46, 7.995, 11.028], [-4.909, 3.518, 11.066], [1.299, 2.902, 11.517], [-2.092, 5.328, 11.578], [-4.948, 8.422, 11.759], [-1.293, 2.526, 11.842], [-7.877, 7.456, 11.996], [-4.596, 4.948, 12.068], [-6.245, 6.154, 13.487], [0.586, 1.724, 13.596], [-2.752, 4.082, 13.628], [1.861, 3.424, 14.82], [-1.508, 5.811, 14.837], [-4.999, 7.985, 14.806], [-7.873, 7.464, 14.946], [-1.177, 2.737, 14.998], [-4.53, 5.124, 15.013], [0.088, 4.481, 16.392], [-6.609, 9.23, 16.374], [-3.275, 6.898, 16.394], [-1.186, 2.705, 17.812], [-7.861, 7.448, 17.789], [-4.534, 5.112, 17.818], [-1.603, 5.676, 17.863], [1.755, 3.26, 17.859], [-4.945, 8.078, 17.91], [0.481, 1.476, 19.277], [-6.176, 6.288, 19.34], [-2.87, 3.9, 19.29]]}, "structure_relaxed_in_r2scan": {"lattice_angstrom": [[2.518, 3.561, 0.0], [-10.071, 7.121, 0.0], [4.659, -0.663, 34.321]], "species": ["Al", "Al", "Al", "Al", "Al", "Al", "Pt", "Pt", "Pt", "Al", "Al", "Al", "Al", "Al", "Al", "O", "O", "O", "O", "O", "O", "O", "O", "O", "O", "O", "O", "C", "C", "C", "C", "C", "C", "C", "C", "C", "C", "C", "C", "C", "C", "C", "C", "C", "C", "C", "C", "C", "C", "C", "C", "C", "C", "C", "C", "C", "C", "C", "C", "C", "C", "C", "C", "C", "C", "C", "C", "C", "C", "C", "C", "C", "C", "C", "C", "C", "C", "C", "C", "C", "C", "C", "C", "C", "C", "C", "C", "C", "C", "C", "C", "C", "C", "C", "C", "C", "C", "C", "C", "C", "C", "C", "C", "C", "C", "C", "C", "C", "C", "C", "C", "C", "C", "C", "C", "C", "C", "C", "C", "C", "C", "C", "C", "C", "C", "C", "C", "C", "C", "C", "C", "C", "C", "C", "C", "C", "C", "C", "C", "C", "C", "C", "C", "C", "C", "C", "C", "C", "C", "C", "C", "C", "C", "C", "C", "C", "C", "C", "C", "C", "C", "C", "C", "C", "C", "C", "C", "C", "C", "C", "C", "C", "C", "C", "C", "C", "C", "C", "C", "C", "C", "C", "C", "C", "C", "C", "C", "C", "C", "C", "C", "C", "C", "C", "C", "C", "C", "C", "C", "C", "C", "C", "C", "C", "C", "C", "C", "O", "O", "O", "O", "O", "O", "O", "O", "O", "O", "O", "O", "Al", "Al", "Al", "Al", "Al", "Al", "Pt", "Pt", "Pt", "Al", "Al", "Al", "Al", "Al", "Al", "Pt", "Pt", "Pt", "Al", "Al", "Al", "Al", "Al", "Al", "Pt", "Pt", "Pt"], "cartesian_positions_angstrom": [[-2.976, 3.956, -13.647], [-6.286, 6.386, -13.683], [0.552, 1.604, -13.566], [-0.137, 4.374, -13.543], [-3.28, 7.057, -13.519], [-6.683, 9.339, -13.474], [-1.401, 2.515, -12.35], [-4.536, 5.361, -12.33], [-7.887, 7.487, -12.199], [-2.788, 3.924, -10.75], [-6.386, 9.539, -10.48], [0.171, 4.954, -10.368], [0.356, 1.609, -10.339], [-6.35, 6.349, -10.305], [-3.717, 6.472, -10.264], [-1.457, 4.619, -9.828], [0.304, 3.31, -9.754], [-6.368, 4.622, -9.755], [-3.898, 4.71, -9.686], [-7.443, 10.515, -9.616], [-6.36, 8.083, -9.623], [-2.782, 2.816, -9.348], [-1.02, 1.684, -9.195], [-7.682, 6.331, -9.121], [-5.079, 6.329, -9.092], [-2.529, 6.324, -9.087], [-8.534, 8.712, -9.105], [-1.301, 4.354, -8.36], [0.065, 3.597, -8.32], [-3.796, 4.434, -8.221], [-2.562, 3.52, -8.206], [-3.798, 7.994, -8.181], [-10.028, 7.162, -8.173], [-6.316, 7.94, -8.161], [-1.198, 0.894, -8.117], [-5.052, 3.6, -8.087], [-5.049, 7.156, -8.051], [-8.758, 7.992, -8.025], [-7.571, 7.097, -8.013], [-1.28, 5.346, -7.014], [0.02, 2.665, -6.985], [-2.526, 2.645, -6.96], [-3.783, 5.376, -6.962], [-7.543, 9.777, -6.945], [-6.303, 8.91, -6.94], [-6.298, 5.369, -6.93], [-1.244, 1.788, -6.916], [-2.528, 6.248, -6.887], [-5.04, 6.248, -6.861], [1.272, 1.788, -6.866], [-7.555, 6.21, -6.848], [-1.268, 4.443, -5.725], [-0.003, 3.573, -5.709], [-2.527, 3.552, -5.697], [-3.777, 4.45, -5.687], [-10.07, 7.132, -5.669], [1.258, 4.462, -5.668], [-3.774, 8.005, -5.663], [-6.305, 8.002, -5.66], [-2.515, 7.117, -5.644], [-5.037, 7.122, -5.63], [-8.816, 8.023, -5.626], [-7.562, 7.115, -5.624], [-1.262, 5.338, -4.427], [-2.523, 2.671, -4.421], [-0.008, 2.674, -4.42], [-1.265, 1.78, -4.408], [-3.774, 5.343, -4.412], [-7.557, 9.793, -4.408], [-6.297, 8.906, -4.405], [-6.293, 5.345, -4.403], [-2.515, 6.232, -4.399], [-5.034, 6.234, -4.39], [1.252, 1.786, -4.39], [-7.555, 6.233, -4.387], [-7.553, 7.121, -3.147], [-6.294, 8.011, -3.147], [-2.518, 7.121, -3.147], [-3.777, 4.451, -3.147], [-5.036, 7.121, -3.147], [-3.777, 8.011, -3.147], [-2.518, 3.561, -3.147], [-1.259, 4.451, -3.147], [-7.553, 10.682, -3.147], [-8.812, 8.011, -3.147], [0.0, 3.561, -3.147], [-1.259, 0.89, -3.147], [-6.294, 8.902, -1.888], [-7.553, 6.231, -1.888], [-3.777, 5.341, -1.888], [-2.518, 6.231, -1.888], [-6.294, 5.341, -1.888], [-5.036, 6.231, -1.888], [-1.259, 5.341, -1.888], [-2.518, 2.67, -1.888], [-8.812, 8.902, -1.888], [-7.553, 9.792, -1.888], [-1.259, 1.78, -1.888], [0.0, 2.67, -1.888], [-7.553, 7.121, -0.629], [-6.294, 8.011, -0.629], [-2.518, 7.121, -0.629], [-3.777, 4.451, -0.629], [-5.036, 7.121, -0.629], [-3.777, 8.011, -0.629], [-2.518, 3.561, -0.629], [-1.259, 4.451, -0.629], [-7.553, 10.682, -0.629], [-8.812, 8.011, -0.629], [0.0, 3.561, -0.629], [1.259, 4.451, -0.629], [-6.294, 8.902, 0.629], [-7.553, 6.231, 0.629], [-3.777, 5.341, 0.629], [-2.518, 6.231, 0.629], [-6.294, 5.341, 0.629], [-5.036, 6.231, 0.629], [-1.259, 5.341, 0.629], [-2.518, 2.67, 0.629], [-8.812, 8.902, 0.629], [-7.553, 9.792, 0.629], [-1.259, 1.78, 0.629], [0.0, 2.67, 0.629], [-7.553, 7.121, 1.888], [-6.294, 8.011, 1.888], [-2.518, 7.121, 1.888], [-3.777, 4.451, 1.888], [-5.036, 7.121, 1.888], [-3.777, 8.011, 1.888], [-2.518, 3.561, 1.888], [-1.259, 4.451, 1.888], [-7.553, 10.682, 1.888], [-8.812, 8.011, 1.888], [0.0, 3.561, 1.888], [1.259, 4.451, 1.888], [-6.294, 8.902, 3.147], [-7.553, 6.231, 3.147], [-3.777, 5.341, 3.147], [-2.518, 6.231, 3.147], [-6.294, 5.341, 3.147], [-5.036, 6.231, 3.147], [-1.259, 5.341, 3.147], [-2.518, 2.67, 3.147], [-8.812, 8.902, 3.147], [-7.553, 9.792, 3.147], [-1.259, 1.78, 3.147], [0.0, 2.67, 3.147], [-1.252, 4.459, 4.399], [-0.0, 3.556, 4.404], [-5.036, 7.12, 4.403], [-3.775, 8.01, 4.4], [2.514, 3.553, 4.403], [-8.819, 8.005, 4.409], [-7.562, 7.115, 4.409], [-6.3, 8.002, 4.412], [-2.509, 3.568, 4.407], [1.257, 4.446, 4.408], [-3.768, 4.458, 4.406], [-5.028, 3.569, 4.411], [-1.245, 5.354, 5.65], [-0.001, 2.664, 5.66], [-6.298, 5.337, 5.652], [-5.036, 6.23, 5.655], [-7.563, 9.782, 5.656], [-7.57, 6.212, 5.669], [-3.762, 5.357, 5.665], [-8.816, 8.89, 5.671], [-6.313, 8.885, 5.677], [-2.506, 2.685, 5.67], [-2.499, 6.246, 5.673], [-1.26, 1.78, 5.675], [-1.238, 4.477, 6.887], [0.002, 3.553, 6.906], [-3.778, 8.002, 6.899], [2.503, 3.538, 6.906], [-5.046, 7.123, 6.906], [-3.749, 4.487, 6.927], [-7.585, 7.077, 6.937], [-2.492, 3.594, 6.936], [-8.831, 7.982, 6.941], [1.252, 4.441, 6.941], [-5.013, 3.595, 6.95], [-6.327, 7.972, 6.953], [-1.222, 5.387, 8.116], [-6.299, 5.314, 8.118], [-5.039, 6.24, 8.124], [-7.588, 9.764, 8.142], [-0.002, 2.652, 8.152], [-3.73, 5.404, 8.185], [-7.615, 6.147, 8.199], [1.237, 1.767, 8.214], [-2.487, 2.702, 8.219], [-1.261, 1.804, 8.23], [-2.463, 6.276, 8.232], [-6.361, 8.84, 8.242], [-1.18, 4.494, 9.284], [-0.012, 3.58, 9.316], [2.469, 3.538, 9.343], [-3.635, 4.542, 9.425], [-7.716, 7.006, 9.439], [-5.963, 4.65, 9.428], [1.238, 4.398, 9.459], [-5.382, 6.868, 9.45], [-8.895, 7.933, 9.468], [-2.422, 3.682, 9.461], [-4.84, 3.701, 9.539], [-6.497, 7.83, 9.544], [-4.418, 7.554, 10.145], [-5.684, 5.746, 10.228], [-1.0, 5.304, 10.32], [-7.561, 9.823, 10.362], [-0.146, 2.884, 10.464], [-3.575, 5.34, 10.548], [-7.802, 6.257, 10.59], [-8.957, 8.24, 10.874], [-2.373, 3.467, 10.884], [-1.326, 1.048, 10.925], [-6.445, 7.974, 11.032], [-4.896, 3.517, 11.056], [1.291, 2.887, 11.53], [-2.104, 5.318, 11.588], [-4.938, 8.457, 11.745], [-1.281, 2.525, 11.837], [-7.883, 7.451, 12.009], [-4.604, 4.942, 12.09], [-6.317, 6.095, 13.52], [0.553, 1.744, 13.61], [-2.745, 4.115, 13.654], [1.84, 3.43, 14.831], [-1.533, 5.862, 14.857], [-5.087, 7.946, 14.836], [-7.891, 7.48, 14.938], [-1.248, 2.666, 15.002], [-4.53, 5.17, 15.024], [-0.004, 4.427, 16.359], [-6.64, 9.271, 16.377], [-3.281, 6.953, 16.389], [-1.258, 2.669, 17.802], [-7.881, 7.484, 17.779], [-4.546, 5.174, 17.813], [-1.617, 5.704, 17.84], [1.696, 3.29, 17.848], [-4.939, 8.15, 17.898], [0.454, 1.5, 19.252], [-6.178, 6.368, 19.316], [-2.89, 3.943, 19.262]]}}], "notes_on_the_results": {"notes": ["the search could add or remove atoms at the chemical potentials given, as if from a reservoir, and the interface energy includes what that gained; had the two crystals been their only source, with pure elements left over, the same cells would give −2.48 J/m², or less if those elements reacted in turn"]}, "run_times": ["structure search with the learned potential PET-MAD, 3 runs (115 to 246 atoms): 1,053 to 1,551 s each on 16 vCPUs (AMD EPYC).", "r²SCAN relaxation in our DFT code (246 atoms): 640 s on 16 vCPUs (AMD EPYC).", "r²SCAN single point in our DFT code (246 atoms): 351 s on 16 vCPUs (AMD EPYC)."]}